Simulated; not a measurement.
{"title": "A matched pair for the selective deposition of Ru: RuO₄, with no inhibitor, on Ru(0001) and on bare Al₂O₃", "precursor": "RuO₄ [ruthenium tetroxide]", "co-reactant": "H₂ [hydrogen]", "series": ["Selective deposition: each precursor, with no inhibitor, on two surfaces. The first is bare Ru(0001), and the second is bare amorphous Al₂O₃", "Selective deposition: RuO₄ [ruthenium tetroxide], with no inhibitor, on two surfaces. The first is bare Ru(0001), and the second is each member in turn"], "method": "Plane-wave PAW DFT, on periodic slabs. Learned potentials quenched any glass and proposed the poses and paths, and r²SCAN+rVV10 refined the lowest, so it gives the structures, bond lengths and charges. The other functionals' energies are single points on those structures, with hybrids only where the slab has a gap. A lower pose or path may exist, and only a few sorts of first reaction were searched.", "known_errors": "Such calculations failed our test of whether they predict a measured selectivity. A kinetic rule, which we fixed beforehand, turned their energies into a call of growth on one surface, on the other, or with no selectivity. It was right for 22 of 50 published cases (44%), where always saying “no selectivity” is right for 25. Of the 25 selective cases it got 6 and had 3 backwards, and it called 9 of the other 25 selective. Where all the functionals agreed it was right for 19 of 38. On 24 further cases it got 11, as does that same guess. This tests the slabs, the energies and that rule together, and says nothing of any one energy's accuracy. The simpler comparisons of rates that are given here weren't tested themselves, and neither they nor the methods' agreement should be read as a forecast of whether or where a film grows. Each surface is one small, ideal patch, which is taken to stay as it is. A rate is that of the most reactive site that was found, however scarce, so a face with few such sites can seem as reactive as one with many. Steps, grain boundaries, dirt, later reactions, the precursor's decomposition in the gas and the growth of nuclei are left out, so a ratio of first steps' rates isn't a film's selectivity. This method's transition states missed our check against measurements: r²SCAN+rVV10 put 18 of 19, mostly of small molecules on silicon and metals, lower against the gas than experiments do, and was off by 0.38 eV on average (76% of their mean size, or 3.7 decades in a rate at 250 °C), and rev-vdW-DF2 by 0.30 eV (59%). A second check judged r²SCAN+rVV10's mean errors by pass marks that we fixed beforehand. Its measurements are mostly of small molecules, and its desorptions mostly of weakly bound ones, near 200 K. The 55 free-energy barriers to desorption from metals were 22% off, mostly too high, which passes, but is no better than guessing one value for all (rev-vdW-DF2 was 30% off, mostly too low, and misses). Without Au and Ag r²SCAN+rVV10's error is 32%, which would miss. The 31 on bare oxides and graphite were 18% off, which passes (rev-vdW-DF2 was 29% off, and misses). The 20 prefactors of desorption were 1.5 decades off, mostly too high, which only just passes, but is no better than guessing one value for all. The 16 free-energy barriers to a first reaction on metals were 26% off, mostly too low, which misses (rev-vdW-DF2 was 26% off, mostly too low, and misses). The 14 free-energy barriers to a layer's decomposition on metals were 51% off, mostly too high, which misses, and is no better than guessing one value for all (rev-vdW-DF2 was 50% off, and misses). The worst was four times too high, in a perfect layer that left its fragments no free site, and 3 more layers gave no value. The 10 chances that a precursor reacts at a collision were 4.2 decades off, too high in 8, which misses, and is no better than guessing one value for all (rev-vdW-DF2 was 4.0 decades off, too high in 8, and misses). About half of those references are our estimates from the dose that saturates a face, whereas the calculation is for its best site. The 12 chances that H₂ or CH₄ reacts at a collision with a metal were 1.6 decades off, too high in 12, which passes (rev-vdW-DF2 was 1.0 decades off, too high in 10, and passes). The 43 full layers' densities were 27% off, which misses. On metals the outcome was right for 42 of 43 molecules that react on heating, and 18 of 27 that leave whole, which misses. Another 5 of its slowest cases hadn't ended. No rate was checked for a precursor of Mo, Ru or Hf, on a native oxide, or for any precursor on a layer. ", "definitions": "Energies are electronic ones, in eV, with no zero-point term. A binding energy, a top and a reaction energy count from the surface and the molecule apart, and are negative where they lie lower. A reaction's top is its highest saddle, or what stands in for one, and its products may lie higher still. Its barrier is that top above the whole molecule's bound state, as it's given. No barrier was searched between that state and the gas or a path's start, so the desorption barrier is taken as the binding's size. A reaction's values are those of the site where its path was followed, and its product may lie lower at another. A table of the fastest reaction's rates takes each method's own fastest at each temperature. A star marks what is bound to the surface, and ·H a molecule or ligand that has taken up a hydrogen.", "rates": {"about": "Rates are by transition-state theory, from each named method's energies on r²SCAN+rVV10's structures, with a value for each temperature. The spread is the range of the methods' logarithms. rev-vdW-DF2 and optB88-vdW are close kin, so their agreement shows little. Gases are ideal, with their translation, rigid rotation, symmetry number and spin. Calculated vibrations are r²SCAN+rVV10's harmonic ones, of the whole molecule and of the surface's light atoms that it engages. A small imaginary one counts as real, and any under 50 cm⁻¹ is raised to that. Every site is taken to cover 0.2 nm², to match the calculated one, to ignore its neighbours and to trap each molecule that strikes it while it's empty. Desorption follows from that by detailed balance. “At once” marks a constant over kT/h, about 10¹³ s⁻¹, where this theory fails and no spread is given. A reaction's rate is how fast an unreacted site is converted for good, if that were its only reaction. A product can fall back until its by-product leaves, or until a further step uses it up, which is assumed to take a second. Only the time that a site spends unreacted is counted, so a rate can exceed that step's. An H atom that splits off an arriving molecule on a metal is assumed not to return. The rate includes the wait for a molecule, so it can't exceed the collisions, and methods that all reach that limit may still differ on the barrier. Tunnelling, other conformers and a weakly bound molecule's free gliding are left out, so the spread isn't the whole error. These are single steps on an ideal face, and not rates of growth.", "celsius": [150, 250, 350], "pressures_Pa": {"precursor": 10, "co-reactant": 100}}, "surfaces": {"Ru(0001)": {"is": "bare Ru(0001)", "work_function_eV": {"r²SCAN+rVV10": 5.15}}, "bare Al₂O₃": {"is": "bare amorphous Al₂O₃", "note": "This is one patch of 1.1 nm² of one glass, whose sites differ from each other and from other patches'.", "slab's_band_edges_from_the_vacuum_eV": {"r²SCAN+rVV10": {"highest_filled": -7.2, "lowest_empty": -2.87}, "HSE06-D3(BJ)": {"highest_filled": -8.03, "lowest_empty": -2.64}}}}, "precursor_on_the_clean_surfaces": {"Ru(0001)": {"cell": "1.01 nm², 64 atoms before the gas, 3×3 k-points and 540 eV", "doubts": ["Some of these results are doubtful; see the notes after them."], "whole_molecule": {"held_by": "9 bonds between its O and the face's Ru and 1 bond between its Ru and the face's Ru", "shortest_distances_Å": {"its O to the face's Ru": 2.13, "its Ru to the face's Ru": 2.78}, "its_most_stretched_bond": "Ru–O, by 17%", "bader_charge_of_the_bound_molecule_e": -1.9, "binding_energy_eV": {"r²SCAN+rVV10": -4.76, "rev-vdW-DF2": -4.09, "optB88-vdW": -4.15, "spread": "0.67 eV (14%)"}, "vibrations": "calculated", "desorption": {"log10_prefactor_per_second_at_250_C": 16.8, "log10_rate_constant_per_second": {"r²SCAN+rVV10": [-39.2, -28.5, -21.2], "rev-vdW-DF2": [-31.1, -21.9, -15.7], "optB88-vdW": [-31.9, -22.5, -16.2], "spread": [8.1, 6.6, 5.5]}}}, "fastest_reaction_by_r²SCAN+rVV10_at_250_C": {"equation": "RuO₄ → RuO₃* + O*", "doubts": ["Some of these results are doubtful; see the notes after them."], "sort": "scission of its Ru–O bond", "lengths_at_its_top_Å": {"Ru–O, parting": 2.31}, "bader_charge_of_the_gas's_atoms_at_its_end_e": -2.4, "barrier_eV": "Its top lies below the bound state that is given.", "top_eV": {"r²SCAN+rVV10": -5.26, "rev-vdW-DF2": -4.54, "optB88-vdW": -4.56, "spread": "0.72 eV (14%)"}, "reaction_energy_eV": {"r²SCAN+rVV10": -5.64, "rev-vdW-DF2": -4.83, "optB88-vdW": -4.86, "spread": "0.81 eV (14%)"}, "vibrations": "calculated", "notes_on_the_results": {"doubts": ["One of its bonds parts where no saddle was located, so its saddle is that of another stage.", "Its reaction energy is that of a lower form of the product, to which no way was calculated."]}}, "log10_rate_of_the_fastest_reaction_per_site_per_second": {"r²SCAN+rVV10": [4.3, 4.3, 4.2], "rev-vdW-DF2": [4.3, 4.3, 4.2], "optB88-vdW": [4.3, 4.3, 4.2], "spread": [0.0, 0.0, 0.0]}, "notes_on_the_results": {"doubts": ["The search for poses also met a reacted state (RuO₄ → RuO₂* + O* + O*) at about -6.7 eV in r²SCAN+rVV10, below the bound molecule and every product on the surface that is given. No path to it is given, so the molecule may be held more firmly than these values and rates suggest.", "One of its paths starts from a minimum at about -5.3 eV in r²SCAN+rVV10, which lies below the bound molecule but wasn't counted as whole. A molecule that settles there is held more firmly, and may face higher barriers, than is given."]}}, "bare Al₂O₃": {"cell": "1.11 nm², 99 atoms before the gas, 1×1 k-points and 540 eV", "whole_molecule": {"held_by": "2 bonds between its O and the face's Al and 1 bond between its Ru and the face's O", "shortest_distances_Å": {"its O to the face's Al": 1.81, "its Ru to the face's O": 2.03}, "its_most_stretched_bond": "Ru–O, by 9%", "bader_charge_of_the_bound_molecule_e": -0.44, "binding_energy_eV": {"r²SCAN+rVV10": -1.64, "rev-vdW-DF2": -1.32, "optB88-vdW": -1.45, "HSE06-D3(BJ)": -1.43, "spread": "0.32 eV (20%)"}, "vibrations": "calculated", "desorption": {"log10_prefactor_per_second_at_250_C": 17.5, "log10_rate_constant_per_second": {"r²SCAN+rVV10": [-0.7, 2.8, 5.1], "rev-vdW-DF2": [3.1, 5.8, 7.7], "optB88-vdW": [1.5, 4.6, 6.7], "HSE06-D3(BJ)": [1.8, 4.8, 6.8], "spread": [3.8, 3.0, 2.6]}}}, "reactions": "None was found, of the sorts that are searched."}}, "co_reactant_on_the_clean_surface": {"Ru(0001)": {"cell": "1.01 nm², 64 atoms before the gas, 3×3 k-points and 510 eV", "doubts": ["Some of these results are doubtful; see the notes after them."], "whole_molecule": {"held_by": "2 bonds between its H and the face's Ru", "shortest_distances_Å": {"its H to the face's Ru": 1.7}, "its_most_stretched_bond": "H–H, by 28%", "bader_charge_of_the_bound_molecule_e": -0.07, "binding_energy_eV": {"r²SCAN+rVV10": -0.68, "rev-vdW-DF2": -0.51, "optB88-vdW": -0.43, "spread": "0.25 eV (37%)"}, "vibrations": "calculated", "desorption": {"log10_prefactor_per_second_at_250_C": 14.7, "log10_rate_constant_per_second": {"r²SCAN+rVV10": [7.1, 8.5, 9.5], "rev-vdW-DF2": [9.1, 10.2, 10.9], "optB88-vdW": [10.1, 11.0, 11.6], "spread": [3.0, 2.5, 2.1]}}}, "fastest_reaction_by_r²SCAN+rVV10_at_250_C": {"equation": "H₂ → H* + H*", "doubts": ["Some of these results are doubtful; see the notes after them."], "sort": "scission of its H–H bond", "lengths_at_its_top_Å": {"H–H, parting": 1.17}, "bader_charge_of_the_gas's_atoms_at_its_end_e": -0.56, "barrier_eV": {"r²SCAN+rVV10": 0.02, "rev-vdW-DF2": 0.03, "optB88-vdW": 0.04, "spread": "0.02 eV"}, "top_eV": {"r²SCAN+rVV10": -0.66, "rev-vdW-DF2": -0.48, "optB88-vdW": -0.38, "spread": "0.28 eV (42%)"}, "reaction_energy_eV": {"r²SCAN+rVV10": -1.38, "rev-vdW-DF2": -1.17, "optB88-vdW": -1.04, "spread": "0.34 eV (25%)"}, "vibrations": "calculated", "notes_on_the_results": {"doubts": ["By r²SCAN+rVV10 at 250 °C its H could return within a second, so its rate holds only if that H is carried off."]}}, "log10_rate_of_the_fastest_reaction_per_site_per_second": {"r²SCAN+rVV10": [6.3, 6.2, 6.2], "rev-vdW-DF2": [6.3, 6.2, 6.2], "optB88-vdW": [6.3, 6.2, 6.2], "spread": [0.0, 0.0, 0.0]}, "notes_on_the_results": {"doubts": ["The bound molecule has a bond far longer than in the gas (H–H, by 28%), so it's only loosely called whole."]}}}, "comparison": {"about": "These are calculated steps on ideal slabs, and no forecast of whether or where a film grows, even where the methods agree. A rule that we built on such steps called 22 of 50 published cases of selective deposition rightly (44%), where always saying “no selectivity” gets 25. What follows comes from the same states as the rates above. The precursor's uptake is how often an empty site gains it for at least a second. Where the bound molecule stays that long, every collision is assumed to count, less any that a calculated saddle before that state turns back. Otherwise it's the collisions times the chance of its likeliest reaction that leaves its central atom there. It has a range where a product can fall back or carry that atom off, or where the whole molecule, if it ignored its neighbours, would fill most sites but leaves within a second, as the further step that uses that state up takes a second or no time. Where r²SCAN+rVV10 has a by-product leave within that second, its calculated exit is the further step, and gives no range.", "log10_of_the_precursor's_uptake_on_Ru(0001)_over_that_on_bare Al₂O₃": {"r²SCAN+rVV10": [0.0, null, null]}, "at_250_C": "By r²SCAN+rVV10, on Ru(0001) the precursor binds by 4.8 eV and stays, and is assumed to be taken up at every collision, which is an upper limit, as any barrier on its way in is left out. On bare Al₂O₃ the precursor soon desorbs, and has no reaction, as far as our few DFT runs show, that leaves its central atom there."}}